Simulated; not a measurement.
{"formula": "Na2S", "space_group": "Pnma", "property": "orbital make-up of the electronic states", "method": {"name": "r²SCAN, with Löwdin's projections of the states", "program": "our DFT code", "known_error": "In our tests on 61 crystals, our DFT code and VASP agreed within 0.05 eV on a centre and 1 point on a share nine times in ten, but another choice of orbitals often changes a share by 10 to 60% of itself, and typically moves a centre by 0.1 eV, or by 0.3 for an early metal's d and 0.7 for a metal's p."}, "notes": ["Our DFT code projects the states on free atoms' orbitals, made orthogonal by Löwdin's method, and our own script averages over energy, so counts and shares are approximate.", "A shell's centre is the mean energy of the middle 80% of its filled states, over all its element's atoms, and its marks are the means around their 10% and 90% points. Its count includes its share of the bonds, so a formally empty shell has one too.", "Energies are from the valence-band top, and states are counted down to −17 eV. A shell may have gaps between its marks, so its centre is a mean and needn't be a level. Weight in a distant band can pull a mark far out, and the centre too.", "The shares of the highest filled and the lowest empty state are means over any states that are degenerate with them. Those within 0.3 eV can differ, since a flatter band nearby can outweigh that state.", "The remaining notes are on the crystal's structure and ground state.", "A real form can lie above another if it is made at high pressure or temperature. DFT can also misrank two forms, as r²SCAN puts rutile above anatase, and hcp Co above bcc.", "The gap in r²SCAN is typically 20 to 30% too narrow, by our tests."], "caution": "Some of these results are doubtful; see the notes after them.", "structure": {"cell": {"a": 7.097, "b": 4.29, "c": 8.327}, "sites": [["Na", "4c", 0.0233, 0.25, 0.1688], ["Na", "4c", 0.1454, 0.25, 0.5723], ["S", "4c", 0.2536, 0.25, 0.8868]], "relaxed_in": "r²SCAN", "starting_structure": "a calculated one from the Materials Project"}, "values": {"filled_shells": {"S 3p": {"electrons_per_atom": 5.4, "centre_eV": -0.85, "lower_mark_eV": -1.7, "upper_mark_eV": -0.3}}, "shares_within_0.3_eV_of_the_valence_band_top_percent": {"S 3p": 98, "the rest": 2}, "shares_within_0.3_eV_of_the_conduction_band_bottom_percent": {"S 3p": 5, "the rest": 95}, "shares_of_the_highest_filled_state_percent": {"S 3p": 99, "the rest": 1}, "shares_of_the_lowest_empty_state_percent": {"the rest": 100}}, "ground_state": {"method": "r²SCAN", "program": "our DFT code", "energy_above_hull_meV_per_atom": 35, "magnetic_order": "none"}, "notes_on_the_results": {"notes": ["The rest of the states lies in shells that aren't named, such as most elements' outer s, or in no orbital, as between the atoms. At the conduction-band bottom it is so large that the named shells are a poor description. Most metals' empty p shells aren't projected on, so their neighbours' counts and shares take in part of that weight.", "The remaining notes are on the crystal's structure and ground state.", "The crystal lies 35 meV per atom above another structure of this formula, a measured one (COD 4344366) in space group Fm-3m."]}, "run_times": {"this_property": ["Our DFT code, r²SCAN single point with density of states (12 atoms, 72 k-points, 728-point k-mesh for the density of states): 10 s on 16 vCPUs (AMD EPYC)."]}}